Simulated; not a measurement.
{"formula": "Gd2CuO4", "space_group": "Cmce", "property": "magnetic ordering temperature, exchange couplings and magnons", "method": {"name": "r²SCAN linear response, with a classical Monte Carlo", "program": "The DFT code and UppASD 6.0.2"}, "notes": ["The spins are turned slightly, with all the electrons free to relax, and the energy is mapped on E = −Σ J e·e over pairs of unit vectors, so a positive J favours parallel spins.", "The Curie–Weiss temperature is much rougher than an ordering temperature, and can have the wrong sign where couplings compete.", "A coupling's neighbours are the number of such pairs that an atom of its first site has, on average.", "The remaining notes are on the crystal's structure and ground state.", "r²SCAN can choose the wrong magnetic order, or give one to a crystal that really has none."], "caution": "Some of these results are doubtful; see the notes after them.", "structure": {"cell": {"a": 11.949, "b": 5.494, "c": 5.493}, "sites": [["Gd", "8d", 0.3487, 0, 0], ["Cu", "4a", 0, 0, 0], ["O", "8e", 0.25, 0.2428, 0.25], ["O", "8f", 0, 0.2193, 0.7198]], "relaxed_in": "r²SCAN", "starting_structure": "a calculated one from the Open Quantum Materials Database"}, "values": {"neel_temperature_K": 202, "mean_field_temperature_K": 412, "curie_weiss_temperature_K": -25, "model_keeps_the_order": true, "magnon_bandwidth_meV": 462, "mean_spins_with_what_they_induce_μB": {"Gd": 7.0, "Cu": 0.64}, "chief_couplings": [{"pair": "Gd–Cu", "distance_Å": 3.29, "neighbours": 4, "spins": "half opposed", "J_meV": -0.07}, {"pair": "Gd–Cu", "distance_Å": 4.17, "neighbours": 1, "spins": "half opposed", "J_meV": 0.03}, {"pair": "Gd–Gd", "distance_Å": 3.62, "neighbours": 4, "spins": "opposed", "J_meV": -1.1}, {"pair": "Gd–Gd", "distance_Å": 3.62, "neighbours": 1, "spins": "opposed", "J_meV": -0.7}, {"pair": "Gd–Gd", "distance_Å": 3.88, "neighbours": 4, "spins": "parallel", "J_meV": -0.25}, {"pair": "Cu–Cu", "distance_Å": 3.88, "neighbours": 4, "spins": "opposed", "J_meV": -20.3}, {"pair": "Cu–Cu", "distance_Å": 5.49, "neighbours": 4, "spins": "parallel", "J_meV": 7.1}, {"pair": "Cu–Cu", "distance_Å": 7.77, "neighbours": 4, "spins": "parallel", "J_meV": -3.7}, {"pair": "Cu–Cu", "distance_Å": 8.69, "neighbours": 8, "spins": "opposed", "J_meV": -1.3}, {"pair": "Cu–Cu", "distance_Å": 10.99, "neighbours": 4, "spins": "parallel", "J_meV": 1.5}]}, "measured": ["Measured on Gd2CuO4 (T', I4/mmm): Néel temperature 6.5 K (ordering of Gd sublattice, not Cu).", "Measured on Gd2CuO4 (T', I4/mmm): Néel temperature 285 K (Cu sublattice ordering, approximate, magnetic susceptibility)."], "ground_state": {"method": "r²SCAN", "program": "dft", "energy_above_hull_meV_per_atom": 0, "magnetic_order": "antiferromagnetic"}, "notes_on_the_results": {"notes": ["In this calculation it is an insulator.", "All of one atom's couplings add up to: Gd +4.36, Cu +107 meV. In such a sum each counts as positive where it favours this order. The model fades them out between 7 and 14 Å, and each sum is of the faded ones, though the chief couplings are given whole. In the model, parallel spins lie 34 meV per spin above this order, with the structure held.", "This order isn't quite stable in the model, but cooling it in UppASD finds nothing that is lower by a thousandth of its energy.", "Near its ordering temperature its more weakly coupled spins have lost most of their order, which loosens the ties among the rest. So that temperature is from a second Monte Carlo, on a larger sample that is shaped for the stiffness left there. It is only an estimate, and may be the temperature at which the order spreads across one of that sample's layers. In one direction its order has next to no stiffness, since its layers or chains are hardly coupled or since couplings cancel, and a lone layer or chain of such spins never quite orders. So the Monte Carlo's figure is only an estimate: the temperature at which the order spreads across the finite sample that was simulated, or across one of its layers. Whether and where the real crystal orders would depend on its anisotropy and on quantum fluctuations, which are left out.", "The magnons are from linear spin-wave theory without anisotropy, and a softer mode lies below the long waves, so no speed is given for them.", "The response is on a k-mesh of 162 points, with a smearing of 0.05 eV.", "With the same couplings, quantum spins that all had one S would have mean-field and Curie–Weiss temperatures (S + 1)/S times as large as these classical ones. But the model's moments differ in size, and if the real spins do too, no such factor holds.", "On Cu, r²SCAN's magnons are probably too high, as Sr₂CuO₂Cl₂'s are by nearly half.", "The remaining notes are on the crystal's structure and ground state.", "Without a U, the gap in r²SCAN of a compound with moments on an open d shell can be several times too narrow."]}, "run_times": {"this_property": ["r²SCAN single point (14 atoms, 96 k-points, spin-polarised, light settings): 52 s on 4 vCPUs (Intel Xeon).", "r²SCAN single point with exchange couplings (14 atoms, 162 k-points, spin-polarised): 15 min on 8 vCPUs (Intel Xeon).", "UppASD, classical Heisenberg Monte Carlo temperature scan with the model's ground state and spin waves (6 spins and 1,102 couplings per cell, supercells of some thousands of spins): 9.1 min on 2 vCPUs (AMD EPYC).", "UppASD, classical Heisenberg Monte Carlo temperature scan on a larger sample (a supercell of some tens of thousands of spins): 25 min on 4 vCPUs (AMD EPYC).", "Together these used 4.0 vCPU-hours."]}}